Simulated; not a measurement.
{"formula": "Na4IrSbO6", "space_group": "C2", "property": "band gap", "method": {"name": "HSE06, without phonons or spin–orbit coupling, but for the values that name the coupling", "program": "dft", "known_error": "We have no test on such crystals, and in our tests on nine compounds of Pd, Pt or Ir without moments, none an oxide, fluoride or chloride, HSE06 missed the measured gap by 0.3 eV on average, either way."}, "notes": ["If this gap lies between the filled and the empty d levels of Ir, excitations within that shell can absorb light far below it.", "The change that spin–orbit coupling makes to the gap is from HSE06 made self-consistent with it.", "Coordinates of k are in the reciprocal axes of the conventional cell."], "structure": {"cell": {"a": 5.471, "b": 9.469, "c": 5.618, "beta": 109.06}, "sites": [["Na", "2a", 0, 0, 0], ["Na", "2a", 0, 0.3179, 0], ["Na", "2a", 0, 0.6726, 0], ["Na", "2b", 0, 0.161, 0.5], ["Ir", "2b", 0, 0.8286, 0.5], ["Sb", "2b", 0, 0.4946, 0.5], ["O", "4c", 0.2068, 0.6564, 0.7096], ["O", "4c", 0.2394, 0.4817, 0.2908], ["O", "4c", 0.2447, 0.3461, 0.7091]], "relaxed_in": "r²SCAN", "starting_structure": "a calculated one from the Open Quantum Materials Database"}, "values": {"band_gap_eV": 2.86, "gap_type": "indirect", "valence_top_at": "zone-boundary point k = (0, 1, 0)", "conduction_bottom_at": "Γ", "least_direct_gap_eV": 3.04, "least_direct_gap_at": "Γ", "band_gap_with_spin_orbit_eV": 2.56, "least_direct_gap_with_spin_orbit_eV": 2.79}, "ground_state": {"method": "r²SCAN", "program": "dft", "energy_above_hull_meV_per_atom": 2, "band_gap_eV": 1.78, "band_gap_with_spin_orbit_eV": 1.52, "magnetic_order": "none"}, "run_times": {"this_property": ["HSE06 single point with band energies, 2 runs (12 atoms): 15 s (3×3×3 k-mesh, bands at 2 k-points) and 34 s (84 k-points, bands at 4 k-points) on 16 vCPUs (Intel Xeon).", "HSE06+SOC single point with band energies (12 atoms, 3×3×3 k-mesh, bands at 2 k-points): 35 s on 16 vCPUs (AMD EPYC).", "Together these used 22 vCPU-minutes."]}}